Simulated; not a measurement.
{"formula": "Zr2Ti2GeSi", "space_group": "P4mm", "property": "magnetic ground state among collinear orders", "method": {"name": "r²SCAN", "program": "dft", "known_error": "On metals with no moment on V to Ni or in an f shell in our tests, it told rightly whether a magnet has a net moment or is an antiferromagnet in 4 of 7, gave moments to 7 of 18 that have no magnetic order, and made weak magnets' moments several times too large. Its competing phases and elements may have used any of our builds. Put on one zero, their energies agreed within 0.13 meV per atom in nine of ten, but about one magnetic run in fifty ended in another state."}, "notes": ["The moments are spins alone, and a site's is that within a sphere whose radius is about 0.4 of its atom's shortest bond.", "A label such as Zr1 counts that element's sites, in the structure's order.", "r²SCAN can give a metal moments that are too large, or that the real one lacks, and can choose the wrong order."], "caution": "Some of these results are doubtful; see the notes after them.", "values": {"magnetic_order": "ferromagnetic", "kind_of_order_is_decided_in_this_method": false, "net_moment_μB_per_formula_unit": 1.65, "magnetisation_T": 0.18, "site_moments_μB": {"Zr1": -0.03, "Ti": 0.68}, "spin_polarisation_at_fermi_level_percent": -13, "list_of_orders": [{"order": "parallel spins", "energy_meV_per_magnetic_atom": 0}, {"order": "spins opposed in none of the Ti–Ti pairs at 2.70 Å, none at 3.82 Å and all at 7.38 Å", "energy_meV_per_magnetic_atom": 1.6}, {"order": "spins opposed in half of the Ti–Ti pairs at 2.70 Å, half at 3.82 Å and none at 7.38 Å", "energy_meV_per_magnetic_atom": 4.6}, {"order": "spins opposed in half of the Ti–Ti pairs at 2.70 Å, half at 3.82 Å and all at 7.38 Å", "energy_meV_per_magnetic_atom": 6.1}]}, "structure": {"cell": {"a": 3.823, "c": 7.384}, "sites": [["Zr", "1a", 0, 0, 0], ["Zr", "1b", 0.5, 0.5, 0.2823], ["Ti", "2c", 0.5, 0, 0.6472], ["Ge", "1a", 0, 0, 0.3857], ["Si", "1b", 0.5, 0.5, 0.9016]], "relaxed_in": "r²SCAN", "starting_structure": "a calculated one from the Open Quantum Materials Database"}, "ground_state": {"method": "r²SCAN", "program": "dft", "energy_above_hull_meV_per_atom": 16}, "notes_on_the_results": {"notes": ["By their coarse meshes of k-points, the list's energies can be several meV off.", "The polarisation is averaged over about 0.1 eV, and is negative since it favours the minority spin.", "The magnetic order is undecided, since the lowest states are too close to rank with confidence. One of them has opposed spins and no net moment, and the values are for another.", "This is the lowest state found from ten collinear starts. The list's distances and energies, per Ti, are from rougher runs with fewer k-points, on the structure relaxed from parallel spins. With the full k-points, and relaxed only where that promised a gain, the best other state lies 1.0 meV per Ti higher. The list leaves out further states, from +27 up."]}}